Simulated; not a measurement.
{"formula": "ScRu6Al5", "space_group": "Immm", "property": "optical response and colour of a metal", "method": {"name": "r²SCAN", "program": "dft", "known_error": "In our tests on 21 metals, its reflectance near 633 nm missed the measured one by 4 percentage points in the median, but by 19 to 28 in copper, TiN and AuAl₂, and in an earlier test by 38 in VN."}, "notes": ["The spectrum is that of independent particles, without local fields or spin–orbit coupling. The free electrons' damping isn't calculated, but taken as 0.1 eV. The transitions between bands are smeared by 0.1 eV, and their lifetimes, which would smooth peaks and dips, are left out.", "A reflectance is a flat surface's at normal incidence, and the colour is that of its mirror reflection in daylight. They and ε are means over polarisations. The film is free-standing and has that mean ε, and the sunlight is AM1.5G. The sphere is far smaller than the wavelength, and a value for a range is a mean over photon energy. The dip is the lowest clear local minimum from 390 to 750 nm, and its place is only rough.", "The lowest plasmon is taken as the first energy at which ε₁ rises through zero with an ε₂ under 2, or under 5 if that zero is sharp. The strongest peak of energy loss can lie far higher. Over 8 eV ε₁ often grazes zero, so the plasmon can be many eV wide, and another zero could have counted. Its energy hasn't been tested against measurement."], "values": {"unscreened_plasma_energy_of_free_electrons_eV": 5.13, "least_unscreened_plasma_energy_over_polarisations_eV": 4.72, "polarisation_of_plasmon_and_onset": "along a", "lowest_plasmon_eV": 20.36, "interband_onset_eV": null, "reflectance_percent": {"450 nm": 38, "550 nm": 30, "633 nm": 48, "650 nm": 55}, "permittivity_at_633_nm": {"ε1": -3.2, "ε2": 5.6}, "dip_in_reflectance": {"wavelength_nm": 550, "reflectance_percent": 30}, "interband_ε2": {"0.5 eV": 97, "0.75 eV": 40, "1 eV": 21, "1.25 eV": 12, "1.5 eV": 7.7, "2 eV": 5.3, "3 eV": 10, "5 eV": 9.0}, "plasmonic_quality_−ε1/ε2_at_633_nm": 0.57, "colour_CIELAB": {"L*": 65, "a*": 13, "b*": -4, "C*": 13}, "sunlight_absorbed_by_an_opaque_piece_percent": 36, "daylight_through_a_10_nm_film_percent": 52, "width_of_hyperbolic_range_eV": 0.0, "absorption_of_a_small_sphere_in_water_um2_per_um3": {"400 to 700 nm": 23, "700 to 1350 nm": 5.2}, "mean_interband_ε2_from_800_to_2500_nm": 29}, "structure": {"cell": {"a": 4.275, "b": 6.048, "c": 12.797}, "sites": [["Sc", "2a", 0, 0, 0], ["Ru", "4h", 0, 0.2368, 0.5], ["Ru", "8l", 0, 0.2571, 0.171], ["Al", "2d", 0.5, 0, 0.5], ["Al", "4i", 0, 0, 0.3312], ["Al", "4j", 0.5, 0, 0.1637]], "relaxed_in": "r²SCAN", "starting_structure": "a calculated one from the Alexandria database"}, "ground_state": {"method": "r²SCAN", "program": "dft", "energy_above_hull_meV_per_atom": 5, "magnetic_order": "none"}, "notes_on_the_results": {"notes": ["The free electrons' plasma energy is 5.13 eV (5.5 along a, 5.1 along b and 4.7 along c). The plasmon is given for light polarised along a, where the crystal conducts best. That polarisation's ε₁ first rises through zero at 2.14 eV, but with an ε₂ of 5.6 that is too damped to count as a plasmon. The lowest zero that is sharp, or has little loss, is the plasmon at 20.36 eV.", "Up to 8 eV, the mean ε₂ of the transitions between bands has a local peak of 13 at 4.2 eV. For light polarised along a, the ε₂ of the transitions between bands is already over 1 at 0.3 eV, the lowest energy that is looked at, so no onset is given. A clear window, in which it stays under 1 just above the plasmon, is looked for only where the plasmon lies under 5 eV.", "At 633 nm, by axis, ε is −3.7 + 5.8i along a, −1.7 + 4.9i along b and −4.1 + 6.2i along c. Depending on the polarisation, it reflects 52% along a, 40% along b and 53% along c, a contrast of 13 points.", "Between 0.5 and 5 eV, a small sphere of it in water absorbs with its most prominent peak at 1.94 eV, where its cross-section for each volume is 36 μm² per μm³ and ε is −2.2 + 4.8i for the polarisation that absorbs most. By 5 eV that cross-section has risen further, to 55. The sphere's plasmon needs ε₁ near −3.5 and a small ε₂.", "From 7.28 eV to 7.97 eV, ε₁ is negative for one polarisation and positive for another, and that is the widest of several such stretches. But to count as hyperbolic it has to be larger in size than ε₂ in both, and no such range is 0.05 eV wide. Within that stretch it comes nearest at 7.80 eV, where ε is 0.66 + 5.8i along a, −0.46 + 5.4i along b and −0.18 + 5.5i along c."]}, "run_times": {"this_property": ["r²SCAN single point with independent-particle optics (12 atoms, 360 k-points, 180-point k-mesh for the optics, 151 bands, k·p interpolation between the k-points): 2.2 min on 4 vCPUs (AMD EPYC)."]}}